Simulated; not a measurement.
{"material": "amorphous SiO₂/largely crystalline HfO₂ with an oxide layer of Zr", "family": "dipole layers between amorphous silica and largely crystalline hafnia", "design": {"dopant": "Zr", "codopant": null, "share": 50}, "added_cations_1e14_per_cm2": {"Zr": 7.26}, "method": "Learned potentials made this structure. NEP89 quenched the two films, and PET-MAD relaxed them, and then, with every mass set to 25 u, melted the middle of the stack at 5000 K, held it at 3200 K for 4.5 ps, cooled it to 1400 K in 9 ps and then to 100 K, and relaxed it. r²SCAN at 500 eV (PAW, Γ point, dipole correction) then relaxed it for up to 12 steps, towards 0.12 eV/Å. Atoms tagged 0 stayed where the potentials put them, and those tagged 2 moved as one body. The undoped stacks' and crystalline oxides' values were calculated beforehand in the DFT code, with the same PAW files. A threshold shift is the vacuum step of a blank, which is the same stack with a layer of HfO₂, less this stack's.", "check_against_measurements": "This method missed its check: for six elements, differences between mean shifts were 0.32 V off, where 0.25 was allowed and predicting no change gives 0.44. That supports a large change's direction, and not its size. The other quantities are unchecked. No measured shift was compared for Zr.", "limits": "There is no silicon channel, gate metal or fixed charge, and the layer was put at the interface by hand. The potentials have no explicit long-range electrostatics. PET-MAD's energies favour large dipoles more than r²SCAN's do, so it probably exaggerates differences between layers. The slab's free faces can set its gap. The melt's height is fixed by an assumed volume for each oxide, which the added thickness mostly repeats.", "note": "This is one small glass. Its step scatters from glass to glass by 0.6 to 1.2 V, depending on the layer, so only the mean of many is a prediction. A state's shares are as the DFT code divides it among the atoms, and another division would give other shares.", "zero_of_the_shifts": "The blank only adds HfO₂ to HfO₂, which should shift nothing, yet its vacuum step lies 0.26 ± 0.05 V from that of the stack with no layer, for an unknown cause. So the zero of these shifts is unsure by about that much, and those from the blank were mostly more negative than the measured ones. This layer's mean shift is negative from the blank and positive from the stack with no layer, so the calculation doesn't show which way it moves a threshold.", "threshold_shift_of_all_cells_V": {"mean": -0.075, "standard_error": 0.065, "cells": 125, "mean_from_the_stack_with_no_layer": 0.199}, "r2SCAN": {"vacuum_step_hafnia_less_silica_eV": -0.523, "slab_gap_eV": 3.342, "highest_filled_state_shares": {"Si": 0.01, "O": 0.95, "Hf": 0.01, "Zr": 0.03}, "lowest_empty_state_shares": {"Si": 0.48, "O": 0.52, "Hf": 0.0, "Zr": 0.0}, "threshold_shift_V": -1.329, "largest_force_left_eV_per_angstrom": 0.094, "dopants": {"Zr": {"effective_coordination_number": 4.88, "oxygen_bond_angstrom": 2.043, "share_of_its_oxygens_on_Si": 0.29, "share_of_its_oxygens_on_Hf": 0.61}}, "Si_O_Si_bridges": 42, "oxygens_on_one_Si": 11, "O_O_bonds": 0}, "structure_from_the_learned_potentials": {"cell_angstrom": [10.5, 10.5, 29.0], "elements": "Si Si Si O O O O O Si O O O O O O O O O Si O Si O O O Si O O O O O Si O Si O O Si Si O Si Si Si O O O Si O O O Si O O Si O Si Si O O O O O O O O Si O O O Si Si O Si Si Hf O O Hf Hf O Hf O O O O O O Hf O Hf O Hf Hf O O Hf Hf O O O O Hf O O Hf O O O O Hf Hf Hf O Hf O O O O O Hf O O O O O Hf O Hf Hf O Hf O O O Hf O Hf O O O O O Hf O O O O Zr O O O O O Zr O O O O O Zr O O O O O Zr Zr Zr Zr Zr", "tags": "101000110010010110110100101010110101100011110110011011010001100101011000122122212221121222221212122211121121112211112121112121221111222221211121111111111111111111111111", "positions_angstrom": [[4.844, 8.242, 11.211], [5.356, 6.507, 5.771], [5.456, 1.783, 9.089], [4.18, 5.397, 5.61], [1.628, 4.806, 5.539], [1.114, 8.47, 7.705], [4.631, 2.902, 9.822], [5.864, 4.233, 11.765], [8.049, 5.33, 5.983], [6.78, 2.412, 8.436], [3.94, 1.168, 12.017], [6.089, 2.103, 5.919], [2.906, 4.525, 7.834], [2.628, 5.374, 16.152], [0.042, 10.028, 5.907], [8.787, 1.944, 14.04], [5.22, 7.011, 12.138], [6.75, 5.894, 5.178], [2.984, 5.596, 9.096], [5.418, 9.534, 12.037], [1.043, 8.726, 6.113], [5.469, 8.096, 9.696], [2.514, 9.02, 5.554], [9.442, 9.755, 8.239], [0.736, 1.868, 9.318], [4.476, 9.098, 7.457], [3.241, 8.408, 10.906], [7.927, 3.803, 6.492], [1.771, 9.742, 12.543], [8.487, 1.21, 6.688], [9.32, 3.998, 10.674], [1.974, 1.665, 10.255], [0.017, 8.71, 8.863], [10.223, 4.909, 11.616], [3.513, 2.834, 5.898], [2.645, 2.12, 11.841], [7.709, 2.554, 12.973], [0.571, 7.324, 5.453], [4.574, 1.642, 6.271], [4.758, 7.742, 8.291], [4.563, 9.247, 16.327], [7.316, 3.848, 13.919], [5.835, 0.669, 10.169], [9.821, 6.805, 16.316], [0.358, 5.767, 5.892], [10.152, 2.843, 9.833], [0.814, 9.417, 10.087], [5.62, 6.753, 7.354], [9.351, 6.058, 8.417], [1.752, 5.475, 10.161], [8.793, 4.938, 9.461], [4.083, 9.208, 5.877], [4.294, 5.372, 10.003], [1.108, 5.773, 11.694], [9.804, 0.37, 7.111], [9.712, 7.381, 9.259], [4.896, 7.964, 5.152], [0.142, 5.61, 7.512], [4.504, 1.344, 7.875], [6.548, 1.451, 12.622], [3.19, 3.639, 11.702], [0.369, 1.413, 7.815], [4.37, 0.25, 5.453], [4.555, 4.071, 10.909], [9.456, 5.36, 5.156], [0.891, 7.38, 11.633], [3.315, 7.041, 8.458], [1.71, 8.736, 11.323], [5.455, 0.617, 11.759], [8.207, 6.273, 7.304], [3.06, 4.377, 6.211], [7.349, 2.369, 6.9], [8.398, 3.358, 15.67], [9.887, 5.221, 23.792], [6.39, 8.028, 23.847], [6.548, 7.538, 18.461], [1.14, 9.179, 23.416], [9.889, 10.471, 23.793], [8.137, 3.929, 23.421], [2.896, 6.3, 20.198], [1.139, 7.709, 22.026], [1.137, 5.185, 21.834], [2.887, 5.222, 23.787], [8.636, 9.437, 15.036], [8.213, 6.434, 18.442], [2.889, 1.346, 22.317], [9.857, 1.058, 20.165], [8.141, 9.178, 23.42], [6.386, 2.779, 23.848], [6.388, 1.342, 22.323], [1.138, 3.929, 23.415], [8.136, 2.458, 22.034], [3.01, 3.828, 19.525], [2.889, 6.595, 22.317], [4.567, 5.744, 16.344], [4.647, 10.435, 21.835], [2.904, 9.063, 20.036], [2.89, 8.031, 23.843], [4.644, 5.186, 21.836], [4.639, 3.929, 23.418], [8.036, 1.032, 18.276], [6.35, 9.112, 19.739], [1.132, 10.205, 19.72], [8.139, 7.708, 22.031], [5.048, 4.125, 17.68], [6.483, 6.826, 16.508], [8.138, 5.182, 21.837], [4.581, 10.482, 19.695], [1.16, 4.924, 19.704], [9.884, 2.332, 18.499], [4.641, 7.71, 22.029], [9.886, 1.343, 22.32], [4.347, 9.284, 17.984], [9.818, 3.77, 19.994], [1.091, 1.092, 18.252], [6.408, 6.335, 20.181], [8.138, 10.433, 21.838], [2.64, 2.385, 18.02], [6.388, 5.219, 23.795], [6.42, 3.806, 19.84], [0.934, 3.613, 18.13], [3.618, 10.188, 15.45], [1.137, 10.434, 21.833], [8.108, 10.16, 19.745], [9.892, 8.031, 23.844], [6.326, 2.489, 18.254], [4.642, 9.179, 23.418], [1.136, 2.458, 22.026], [8.175, 4.924, 19.746], [2.853, 1.089, 20.143], [6.325, 1.134, 20.135], [9.986, 6.305, 20.162], [6.39, 6.593, 22.321], [4.639, 2.46, 22.028], [9.888, 6.594, 22.319], [6.389, 10.469, 23.796], [2.89, 10.472, 23.786], [8.225, 3.699, 17.857], [2.887, 2.781, 23.842], [6.132, 9.614, 16.128], [4.679, 4.986, 19.687], [2.285, 2.461, 16.071], [9.889, 2.781, 23.845], [1.186, 8.866, 18.107], [1.542, 2.081, 12.978], [2.839, 7.716, 18.575], [1.228, 6.361, 18.287], [9.583, 1.882, 16.434], [7.843, 6.652, 13.863], [4.562, 1.465, 18.2], [4.646, 6.585, 18.385], [7.876, 0.204, 16.272], [5.029, 5.249, 14.554], [8.321, 3.107, 11.55], [8.193, 8.917, 17.767], [3.95, 7.737, 16.138], [9.828, 9.043, 19.847], [6.256, 5.651, 13.163], [0.657, 0.26, 15.126], [10.24, 4.124, 15.159], [6.854, 2.057, 16.238], [1.291, 7.748, 14.81], [1.631, 5.452, 13.179], [1.954, 9.518, 14.52], [0.751, 2.192, 14.888], [1.052, 5.831, 15.122], [8.158, 7.589, 15.527], [10.023, 7.536, 18.378]]}, "structure_after_r2SCAN": {"cell_angstrom": [10.5, 10.5, 29.0], "elements": "Si Si Si O O O O O Si O O O O O O O O O Si O Si O O O Si O O O O O Si O Si O O Si Si O Si Si Si O O O Si O O O Si O O Si O Si Si O O O O O O O O Si O O O Si Si O Si Si Hf O O Hf Hf O Hf O O O O O O Hf O Hf O Hf Hf O O Hf Hf O O O O Hf O O Hf O O O O Hf Hf Hf O Hf O O O O O Hf O O O O O Hf O Hf Hf O Hf O O O Hf O Hf O O O O O Hf O O O O Zr O O O O O Zr O O O O O Zr O O O O O Zr Zr Zr Zr Zr", "tags": "101000110010010110110100101010110101100011110110011011010001100101011000122122212221121222221212122211121121112211112121112121221111222221211121111111111111111111111111", "positions_angstrom": [[4.811, 8.234, 11.205], [5.356, 6.507, 5.771], [5.45, 1.791, 9.083], [4.18, 5.397, 5.61], [1.628, 4.806, 5.539], [1.114, 8.47, 7.705], [4.601, 2.917, 9.772], [5.902, 4.216, 11.658], [8.049, 5.33, 5.983], [6.78, 2.412, 8.436], [3.92, 1.16, 12.007], [6.089, 2.103, 5.919], [2.906, 4.525, 7.834], [2.586, 5.477, 16.093], [0.042, 10.028, 5.907], [8.762, 1.906, 13.958], [5.19, 6.998, 12.121], [6.75, 5.894, 5.178], [2.968, 5.598, 9.092], [5.391, 9.521, 12.03], [1.043, 8.726, 6.113], [5.456, 8.102, 9.697], [2.514, 9.02, 5.554], [9.442, 9.755, 8.239], [0.787, 1.896, 9.288], [4.476, 9.098, 7.457], [3.212, 8.386, 10.905], [7.927, 3.803, 6.492], [1.754, 9.745, 12.533], [8.487, 1.21, 6.688], [9.322, 3.985, 10.639], [2.031, 1.668, 10.206], [0.017, 8.71, 8.863], [10.181, 4.92, 11.597], [3.513, 2.834, 5.898], [2.639, 2.118, 11.795], [7.701, 2.522, 12.887], [0.571, 7.324, 5.453], [4.574, 1.642, 6.271], [4.758, 7.742, 8.291], [4.487, 9.392, 16.145], [7.324, 3.84, 13.791], [5.8, 0.663, 10.154], [9.724, 6.821, 16.172], [0.358, 5.767, 5.892], [10.228, 2.881, 9.821], [0.81, 9.41, 10.085], [5.62, 6.753, 7.354], [9.351, 6.058, 8.417], [1.722, 5.467, 10.138], [8.787, 4.921, 9.43], [4.083, 9.208, 5.877], [4.273, 5.383, 10.002], [1.077, 5.77, 11.672], [9.804, 0.37, 7.111], [9.709, 7.381, 9.253], [4.896, 7.964, 5.152], [0.142, 5.61, 7.512], [4.504, 1.344, 7.875], [6.523, 1.435, 12.584], [3.208, 3.633, 11.698], [0.369, 1.413, 7.815], [4.37, 0.25, 5.453], [4.546, 4.067, 10.874], [9.456, 5.36, 5.156], [0.858, 7.374, 11.612], [3.315, 7.041, 8.458], [1.684, 8.728, 11.324], [5.421, 0.6, 11.741], [8.207, 6.273, 7.304], [3.06, 4.377, 6.211], [7.349, 2.369, 6.9], [8.35, 3.446, 15.567], [9.774, 5.302, 23.586], [6.277, 8.109, 23.642], [6.446, 7.648, 18.242], [1.028, 9.26, 23.211], [9.776, 10.552, 23.588], [8.025, 4.009, 23.216], [2.795, 6.387, 19.995], [1.026, 7.79, 21.82], [1.024, 5.266, 21.628], [2.775, 5.302, 23.582], [8.501, 9.497, 14.79], [8.092, 6.537, 18.252], [2.776, 1.426, 22.112], [9.749, 1.133, 19.982], [8.028, 9.259, 23.215], [6.273, 2.859, 23.643], [6.275, 1.423, 22.117], [1.025, 4.01, 23.21], [8.023, 2.538, 21.829], [2.927, 3.936, 19.298], [2.777, 6.676, 22.112], [4.511, 5.861, 16.145], [4.534, 10.515, 21.63], [2.79, 9.144, 19.855], [2.777, 8.112, 23.638], [4.531, 5.266, 21.63], [4.526, 4.01, 23.213], [7.942, 1.13, 18.103], [6.252, 9.216, 19.494], [1.026, 10.275, 19.525], [8.026, 7.789, 21.826], [5.023, 4.264, 17.483], [6.405, 6.946, 16.283], [8.025, 5.263, 21.632], [4.474, 10.574, 19.49], [1.058, 5.014, 19.508], [9.784, 2.412, 18.348], [4.528, 7.79, 21.824], [9.774, 1.424, 22.115], [4.197, 9.372, 17.788], [9.703, 3.857, 19.822], [0.974, 1.169, 18.071], [6.289, 6.435, 19.968], [8.025, 10.514, 21.633], [2.522, 2.462, 17.847], [6.275, 5.3, 23.589], [6.32, 3.888, 19.652], [0.824, 3.693, 17.962], [3.553, 10.373, 15.298], [1.024, 10.515, 21.628], [8.014, 10.249, 19.553], [9.779, 8.111, 23.638], [6.219, 2.569, 18.056], [4.53, 9.26, 23.213], [1.024, 2.539, 21.821], [8.063, 5.017, 19.549], [2.743, 1.178, 19.93], [6.212, 1.219, 19.932], [9.876, 6.39, 19.958], [6.277, 6.673, 22.116], [4.526, 2.54, 21.823], [9.775, 6.675, 22.114], [6.276, 10.55, 23.591], [2.777, 10.552, 23.581], [8.136, 3.808, 17.673], [2.774, 2.862, 23.636], [6.057, 9.764, 16.032], [4.594, 5.089, 19.475], [2.172, 2.545, 15.903], [9.776, 2.861, 23.64], [1.083, 8.949, 17.909], [1.46, 2.072, 12.851], [2.726, 7.797, 18.4], [1.119, 6.442, 18.091], [9.509, 1.946, 16.299], [7.862, 6.601, 13.735], [4.456, 1.571, 18.005], [4.546, 6.708, 18.166], [7.844, 0.296, 16.06], [4.991, 5.17, 14.424], [8.328, 3.041, 11.462], [8.151, 8.998, 17.527], [3.901, 7.889, 15.821], [9.719, 9.124, 19.655], [6.254, 5.615, 13.075], [0.581, 0.25, 15.06], [10.181, 4.14, 15.016], [6.792, 2.135, 16.065], [1.17, 7.739, 14.69], [1.62, 5.432, 13.14], [1.905, 9.502, 14.505], [0.646, 2.179, 14.743], [0.977, 5.836, 15.068], [8.114, 7.653, 15.337], [9.914, 7.616, 18.192]]}, "run_times": ["melt and quench of 2 cells with the learned potential PET-MAD, 64 runs (168 atoms): 2,068 to 5,684 s each on 4 vCPUs (AMD EPYC, Intel Xeon).", "r²SCAN relaxation, 127 runs (168 atoms): 86 to 1,013 s each on 16 vCPUs (AMD EPYC, Intel Xeon).", "HSE06 single point, 4 runs (168 atoms): 453 to 601 s each on 16 vCPUs (AMD EPYC)."]}